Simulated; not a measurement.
{"formula": "U2SnN2", "space_group": "I4/mmm", "property": "relaxed structure and formation energy", "method": {"name": "r²SCAN", "program": "dft", "known_error": "On compounds of Pa to Cm in our tests, with or without rVV10, it missed over 50 measured formation enthalpies by 0.07 to 0.08 eV per atom and 147 volumes by 2.2% on average. Its competing phases and elements may have used any of our builds. Put on one zero, their energies agreed within 0.13 meV per atom in nine of ten, but about one magnetic run in fifty ended in another state."}, "notes": ["A learned potential took the relaxation's first steps, and DFT finished it. No distortion of lower symmetry was looked for, except any that an order of spins or orbitals brings, so the crystal may be unstable against one.", "The values with spin–orbit coupling rest on a further run, with no atom moved and the spins started along c. All the others leave it out. With Pa to Cm we haven't tested the coupling's effect on the formation energy against measurement, and it can differ much between functionals and between programs.", "The hull is built from a list of measured and predicted phases of these elements, in the same method. Most of those were relaxed by a learned potential and then loosely by DFT, which in a few left the potential's cell as it was.", "In our tests the cohesive energies of Th to Cm missed by up to 1 eV per atom.", "The states at the Fermi level are averaged over about 0.1 eV.", "The formation energy is relative to α-U, grey Sn and N₂ molecules.", "Our list of phases has no other structure of this formula, so none was compared.", "A partly filled 5f shell has several states in r²SCAN, and a calculation can end in one that is up to 0.1 eV per atom above the lowest, with another gap and another ranking of the magnetic orders. In our tests, r²SCAN's volumes for metals with moments on uranium ran from 4% too small to 7% too large. In our tests against measurement, r²SCAN bound U₂N₃ too strongly, by 0.12 to 0.15 eV per atom, though it had UN's formation energy right.", "The moments on uranium are the spins alone, without the orbital moment, which opposes the spin and is usually as large or larger. The real moments on uranium, and their order, may be quite different, and in many such metals they vanish.", "Uranium has no stable isotope, so this crystal is radioactive.", "DFT can miss strong correlation in the 5f bands of uranium, so the real states at the Fermi level may be quite different.", "r²SCAN can give a metal moments that are too large, or that the real one lacks, and can choose the wrong order."], "caution": "Some of these results are doubtful; see the notes after them.", "structure": {"cell": {"a": 3.888, "c": 12.788}, "sites": [["U", "4e", 0, 0, 0.3388], ["Sn", "2a", 0, 0, 0], ["N", "4d", 0, 0.5, 0.25]], "relaxed_in": "r²SCAN", "before_relaxation": {"source": "a calculated one, made by putting other elements into a structure from the Materials Project or the Crystallography Open Database and relaxing it with the learned potential PET-OMat", "left_out_as_compressed": true, "compared_with": "the relaxed cell, which is over 3% larger"}}, "values": {"formation_energy_eV_per_atom": -1.315, "energy_above_hull_meV_per_atom": 0, "cohesive_energy_eV_per_atom": 6.07, "band_gap_eV": 0.0, "states_at_fermi_level_per_eV_per_atom": 0.9, "unenhanced_sommerfeld_coefficient_mJ_per_K2_per_mol_of_atoms": 2.11, "density_g_per_cm3": 10.7, "volume_Å3_per_atom": 19.33, "magnetic_order": "ferromagnetic", "kind_of_order_is_decided_in_this_method": false, "net_moment_μB_per_formula_unit": 2.99, "formation_energy_with_spin_orbit_eV_per_atom": -1.374, "band_gap_with_spin_orbit_eV": 0.0, "states_at_fermi_level_with_spin_orbit_per_eV_per_atom": 0.75, "dimensions_of_bonding": 3, "is_polar": false, "nearest_neighbours_Å": {"U–N": 2.25, "U–Sn": 3.44}, "neighbours": {"U": "4 N at 2.25 Å, 4 Sn at 3.44 Å and 4 U at 3.57 Å", "Sn": "8 U at 3.44 Å", "N": "4 U at 2.25 Å"}, "shortest_distances_of_other_pairs_Å": {"Sn–Sn": 3.89}, "lowest_mixture_of_other_formulas": [{"formula": "USnN", "space_group": "P4/nmm", "share_of_atoms": 0.6, "formation_energy_eV_per_atom": -1.103, "structure_is_by_analogy": true}, {"formula": "UN", "space_group": "R-3m", "share_of_atoms": 0.4, "formation_energy_eV_per_atom": -1.516, "structure_is_from": "the Materials Project"}], "energy_above_that_mixture_meV_per_atom": -47}, "notes_on_the_results": {"notes": ["Through its 4 N, U shares edges with 4 U, and corners with 4 U (U–N–U 119°). That count leaves out Sn.", "The relaxed crystal is itself among the listed phases, one built by analogy with a form of U₂SbN₂.", "The magnetic order is undecided, since the lowest states are too close to rank with confidence."]}, "run_times": {"relaxation_and_ground_state": ["The learned potential PET-OMat, first guess at the structure, which DFT may not use (5 atoms): 6 s on 4 vCPUs (AMD EPYC).", "r²SCAN single point, 15 runs: from 7 s (5 atoms, 243 k-points, spin-polarised, light settings) to 31 s (10 atoms, 256 k-points, spin-polarised, light settings) on 4 vCPUs (Intel Xeon), summing to 3.7 min.", "r²SCAN single point, 3 runs (10 atoms, spin-polarised): from 7 s (288 k-points, light settings) to 12 s (486 k-points) on 16 vCPUs, summing to 30 s.", "r²SCAN relaxation (5 atoms, 400 k-points, spin-polarised, 6 steps): 2.1 min on 4 vCPUs (Intel Xeon).", "r²SCAN relaxation, 3 runs (spin-polarised): from 32 s (10 atoms, 196 k-points, 4 steps) to 9.8 min (20 atoms, 120 k-points, 7 steps) on 16 vCPUs (Intel Xeon), summing to 12 min.", "r²SCAN single point (20 atoms, 144 k-points, spin-polarised, light settings): 78 s on 16 vCPUs (Intel Xeon).", "r²SCAN single point with band energies (5 atoms, 972 k-points, bands at 210 k-points, spin-polarised): 10 s on 16 vCPUs (Intel Xeon).", "r²SCAN single point with density of states (5 atoms, 243 k-points, 1,944-point k-mesh for the density of states, spin-polarised): 22 s on 4 vCPUs (Intel Xeon).", "r²SCAN+SOC single point with density of states (5 atoms, 243 k-points, 1,944-point k-mesh for the density of states): 10 s on 16 vCPUs (AMD EPYC).", "Together these used 4.2 vCPU-hours."]}}